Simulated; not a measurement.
{"formula": "Ba2Au5Ga3", "space_group": "P-4m2", "property": "electric field gradients and quadrupole couplings", "method": {"name": "r²SCAN", "program": "dft", "known_error": "In our tests on 74 crystals, 83 quadrupole couplings of various elements lay typically 10% from the measured ones, and within 25% four times in five, though small ones can be far off."}, "notes": ["Spin–orbit coupling is left out, which can move the gradients at and beside Au. In our tests it moved some heavy elements' by next to nothing, and Bi's in Bi₂Se₃ by over half."], "caution": "Some of these results are doubtful; see the notes after them.", "structure": {"cell": {"a": 4.585, "c": 11.082}, "sites": [["Ba", "2g", 0, 0.5, 0.2413], ["Au", "1a", 0, 0, 0], ["Au", "1b", 0.5, 0.5, 0], ["Au", "1c", 0.5, 0.5, 0.5], ["Au", "2g", 0, 0.5, 0.8484], ["Ga", "1d", 0, 0, 0.5], ["Ga", "2g", 0, 0.5, 0.6191]], "relaxed_in": "r²SCAN", "starting_structure": "a calculated one from the Alexandria database"}, "values": {"sites": null}, "ground_state": {"method": "r²SCAN", "program": "dft", "energy_above_hull_meV_per_atom": 53, "magnetic_order": "none"}, "notes_on_the_results": {"notes": ["The gradients are for atoms at rest. Vzz is the tensor's principal value of largest size, in 10²¹ V/m², and η its asymmetry. C_Q is the size of eQVzz/h, for ¹⁹⁷Au, which has spin 3/2 and Q = +547 mb (Stone, IAEA, INDC(NDS)-0833, 2021). A site's number counts its element's sites in the structure's order. None is given as a value, since a gradient at Au didn't settle.", "At Au1, Vzz = +12.8 along c and η = 0, so ¹⁹⁷Au has C_Q = 169 MHz and its NQR line at 84.5 MHz.", "At Au2, Vzz = +10.3 along c and η = 0, so ¹⁹⁷Au has C_Q = 136 MHz and its NQR line at 68.1 MHz.", "The gradient at Au3 didn't settle, since its Vzz of about 0.00 changes by 0.56 on a coarser mesh of k-points.", "At Au4, Vzz = −23.2 along c (towards a neighbouring Ga) and η = 0.07, so ¹⁹⁷Au has C_Q = 306 MHz and its NQR line at 153 MHz.", "By Löwdin's projections, Au1's d orbitals hold 9.77 electrons, and dxy + dx²−y² − (dxz + dyz)/2 − dz² is +0.01, with z along the axis of Vzz; Au2's d orbitals hold 9.76 electrons, and dxy + dx²−y² − (dxz + dyz)/2 − dz² is +0.01, with z along the axis of Vzz; Au4's d orbitals hold 9.69 electrons, and dxy + dx²−y² − (dxz + dyz)/2 − dz² is +0.04, with z along the axis of Vzz. These counts move charge from anions to cations, so they compare only between sites with like neighbours, and to about 0.03 electron. A positive imbalance makes Vzz more positive, but uneven p orbitals, which aren't counted, often outweigh it.", "Vzz at other sites: Ba −1.62, Ga1 −5.46, Ga2 −2.23.", "At another element's site that isn't called unsure, a coarser mesh of k-points may change the gradient by up to a quarter, or by 0.04 × 10²¹ V/m² where it is small.", "The remaining notes are on the crystal's structure and ground state.", "Another structure of this formula, one from Alexandria in space group Ibam, lies 40 meV per atom below the crystal."]}, "run_times": {"this_property": ["r²SCAN single point with electric field gradients (10 atoms, 1,620 k-points, 800 eV cutoff): 1.8 min on 16 vCPUs (Intel Xeon).", "r²SCAN single point with electric field gradients (10 atoms, 784 k-points, 800 eV cutoff): 5.1 min on 4 vCPUs (Intel Xeon).", "r²SCAN single point (10 atoms, 384 k-points): 70 s on 4 vCPUs (Intel Xeon).", "Together these used 55 vCPU-minutes."]}}